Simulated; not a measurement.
{"title": "C₃H₈(g) → CH(CH₃)₂* + H*, at an atom of a step's edge and the lower terrace's nearest (bare Si and bare C) on otherwise H-covered 4H-SiC(000-1) with bilayer steps", "sort": "dissociative adsorption", "process": "epitaxy on 4H-SiC from the vapour, or its doping, pretreatment or contamination", "equation": "C₃H₈(g) → CH(CH₃)₂* + H*", "surface": "H-covered 4H-SiC(000-1) with bilayer steps: the face that ends in C, with a strip of the top bilayer, four zigzag chains wide, that runs along ⟨11-20⟩ and repeats every eight. The slab is two atomic layers thinner between the strips. The site is at the edge that ends in atoms with one dangling bond each. At the other edge, a top atom of Si is bonded to the lower terrace, and one of C bears two H. The terraces are far narrower than an off-axis wafer's, and only one of the polytype's two sorts of bilayer is on top. Each dangling bond bears H, except at the reacting site. The site is an atom of a step's edge and the lower terrace's nearest (Si and C), which are bare. What it costs to uncover a site isn't counted. In the equation, * marks a group on the surface.", "molecules": ["propane"], "series": [{"series": "dissociative adsorption, as the reaction changes (crystal: 4H-SiC; face: (000-1) with bilayer steps; cover of the other sites: H; at an atom of a step's edge and the lower terrace's nearest (bare Si and bare C))", "what_changes": "the reaction", "here": "C₃H₈(g) → CH(CH₃)₂* + H*"}, {"series": "dissociative adsorption, as the face changes (reaction: C₃H₈(g) → CH(CH₃)₂* + H*; crystal: 4H-SiC; cover of the other sites: H; site: an atom of a step's edge and the lower terrace's nearest)", "what_changes": "the face", "here": "(000-1) with bilayer steps, at an atom of a step's edge and the lower terrace's nearest (bare Si and bare C)"}, {"series": "dissociative adsorption, as the site changes (reaction: C₃H₈(g) → CH(CH₃)₂* + H*; crystal: 4H-SiC; face: (000-1) with bilayer steps; cover of the other sites: H)", "what_changes": "the site", "here": "at an atom of a step's edge and the lower terrace's nearest (bare Si and bare C)"}], "method": {"slab": "The slab has 6 atomic layers, and was built at the bulk's r²SCAN+rVV10 lattice constants. Its lowest two layers are held, as is the underside's ending of H. The top's reconstruction and cover were chosen, and weren't tested against others. For this record DFT relaxed all but the 96 held atoms of the slab's 230 (Si₈₀C₈₀H₇₀), in a periodic cell of 12.30 by 21.30 Å at 90° (2.62 nm²) that is 22.5 Å high.", "dft": "Plane-wave PAW DFT in our DFT code, with a cutoff of 510 eV (around which the plane waves fade out), the single k-point (0.25, 0.25), Gaussian smearing of 0.02 eV and a dipole correction. Each gas is one molecule in a box, at the same cutoff. Structures were converged on r²SCAN+rVV10's own forces, to 0.03 eV/Å unless a doubt says otherwise, by our optimiser, in which a learned potential only chooses the next point. Each energy is then a single point with a search for lower electronic states, magnetic ones included. The values in HSE06-D3(BJ), rev-vdW-DF2 and RPBE are such single points on r²SCAN+rVV10's structures, and not those methods' own minima or saddles. RPBE has no dispersion term, so can put a state that dispersion binds, as it does a large adsorbed molecule, far too high.", "search": "Paths were searched with the potential PET-MAD (PET-MAD-S 1.6, learned from r²SCAN without spin), with D3(BJ) added. From 2 choices of reacting atoms it relaxed 95 poses with the bonds half made, tried to climb from 2 of them to saddles, and drove the bonds from 10 other starts, and found 11 paths, repeats included. The choices were of these sorts: CH(CH₃)₂ goes to the Si atom and H to the C atom; CH(CH₃)₂ goes to the C atom and H to the Si atom. DFT puts this surface lowest with opposed spins on its two bare atoms, but the potential knows no spin and searched on the closed shell's structure, so a radical's route could have been missed. One of the lowest paths was then tried in DFT. Each saddle has a negative curvature in DFT, and was followed down on both sides. A lower path, or another reaction altogether, may exist. Any barrier between the gas and the path's start wasn't searched for in DFT.", "zero_point_terms": "They are harmonic, from the vibrations of 13 atoms at and around the reacting bonds, with all the others held. Each is for r²SCAN+rVV10's own states, and needn't suit a method whose value is between others. None is given for a value whose free molecule isn't wholly among those atoms."}, "known_errors": ["This sort of step missed our check against measurements. Against 3 measured activation energies of hydrides' and HCl's sticking on Si(001) and Ge(001), with zero-point terms added and the lowest of our mechanisms for each, r²SCAN+rVV10 was off by 0.33 eV on average (98% of their mean size), and too low in each. On the same structures the error was 0.26 eV (77%) in HSE06-D3(BJ), 0.21 eV (62%) in rev-vdW-DF2, 0.19 eV (57%) in RPBE. An apparent activation energy of sticking is only a rough measure of the saddle's energy from the gas.", "In 94 random steps of this kind, a second search with two to four times the tries found a path more than 0.1 eV lower, or one with no barrier, in 6, where barriers averaged 1.0 eV. Six slower ones hadn't ended, and neither search can find a mechanism that wasn't among its routes.", "On our structures, mostly of non-metals, VASP's single points repeated 133 of r²SCAN+rVV10's barriers to 0.008 eV on average (1% of their mean size), and 159 reaction energies to 0.012 eV (1%). A finer k-mesh moved such values by under 0.01 eV on average (under 1%), and by 0.17 eV at most.", "Energies are electronic ones, extrapolated to no smearing, with no zero-point, thermal or entropy terms and no spin–orbit coupling. They hold for this slab and coverage, and the slab's size wasn't varied for this case."], "reacting_bonds": {"site_and_mechanism": "CH(CH₃)₂ goes to the Si atom and H to the C atom", "bonds_to_form": ["C231–Si19", "H240–C42"], "bonds_to_break": ["C231–H240"]}, "outcome": "One saddle was found on the path.", "values": [{"quantity": "barrier", "definition": "The energy of the saddle less that of the adsorbed complex. The path itself starts 0.05 eV above the latter, and no barrier between those two was calculated.", "eV": {"r²SCAN+rVV10": 0.69, "HSE06-D3(BJ)": 0.56, "rev-vdW-DF2": 0.54, "RPBE": 1.07}, "agreement": "The slab's 3 methods with dispersion span 0.15 eV, or 22% of r²SCAN+rVV10's value.", "zero_point_term_to_add_eV": {"r²SCAN+rVV10": -0.15}}, {"quantity": "saddle's energy from the gas", "definition": "The energy of the saddle less that of the reactants apart. It's negative where the saddle lies below the gas's level.", "eV": {"r²SCAN+rVV10": 0.36, "HSE06-D3(BJ)": 0.13, "rev-vdW-DF2": 0.21, "RPBE": 1.25}, "agreement": "The slab's 3 methods with dispersion agree on the sign, and span 0.23 eV, or 64% of r²SCAN+rVV10's value. RPBE, without dispersion, has the same sign as r²SCAN+rVV10."}, {"quantity": "reverse barrier", "definition": "The energy of the saddle less that of the path's end.", "eV": {"r²SCAN+rVV10": 2.92, "HSE06-D3(BJ)": 2.99, "rev-vdW-DF2": 2.75, "RPBE": 2.83}, "agreement": "The slab's 3 methods with dispersion span 0.24 eV, or 8% of r²SCAN+rVV10's value.", "zero_point_term_to_add_eV": {"r²SCAN+rVV10": -0.16}}, {"quantity": "largest rise", "definition": "Each method's own largest rise from one state to a later one, between the reactants and the products, among the states that it calculated. In r²SCAN+rVV10 it's from the adsorbed complex to the saddle.", "eV": {"r²SCAN+rVV10": 0.69, "HSE06-D3(BJ)": 0.56, "rev-vdW-DF2": 0.54, "RPBE": 1.25}, "agreement": "The slab's 3 methods with dispersion span 0.15 eV, or 22% of r²SCAN+rVV10's value.", "zero_point_term_to_add_eV": {"r²SCAN+rVV10": -0.15}}, {"quantity": "adsorption energy", "definition": "The energy of the adsorbed complex less that of the reactants apart. It's negative where the gas binds, before it reacts. Only places near the reacting sites were searched.", "eV": {"r²SCAN+rVV10": -0.33, "HSE06-D3(BJ)": -0.43, "rev-vdW-DF2": -0.33, "RPBE": 0.19}, "agreement": "The slab's 3 methods with dispersion agree on the sign, and span 0.10 eV, or 30% of r²SCAN+rVV10's value. RPBE, without dispersion, has the opposite sign to r²SCAN+rVV10."}, {"quantity": "reaction energy", "definition": "The energy of the path's end less that of the reactants apart. It's negative where the step releases energy. The product is the minimum in which this path ends, and may not be the lowest.", "eV": {"r²SCAN+rVV10": -2.57, "HSE06-D3(BJ)": -2.85, "rev-vdW-DF2": -2.54, "RPBE": -1.57}, "agreement": "The slab's 3 methods with dispersion agree on the sign, and span 0.31 eV, or 12% of r²SCAN+rVV10's value. RPBE, without dispersion, has the same sign as r²SCAN+rVV10."}, {"quantity": "reaction energy to the lowest product found", "definition": "The same equation's energy, to the lowest product of a separate search over sites and conformers, which a learned potential proposed and DFT relaxed. No path to that product was calculated. This case's series take this value. Its route or site, before it relaxed: CH(CH₃)₂ goes to the Si atom and H to the C atom. In it Si19 is bonded to C3, C2, C47 and C231; C42 is bonded to H240, Si70, Si74 and Si75; C231 is bonded to H241, C232, C236 and Si19; H240 is bonded to C42.", "eV": {"r²SCAN+rVV10": -2.87, "HSE06-D3(BJ)": -3.16, "rev-vdW-DF2": -2.83, "RPBE": -1.85}, "agreement": "The slab's 3 methods with dispersion agree on the sign, and span 0.33 eV, or 11% of r²SCAN+rVV10's value. RPBE, without dispersion, has the same sign as r²SCAN+rVV10."}], "rate_constants": {"about": "log₁₀ of rates in s⁻¹ over one saddle at one site, by harmonic transition-state theory. Each takes its method's energies, and r²SCAN+rVV10's quantum vibrations of the atoms that the zero-point terms cover, with those under 50 cm⁻¹ raised to that. The spread is that of the methods with dispersion. It isn't the whole error, since tunnelling, other paths, anharmonic motion and the other atoms' entropy are left out. None is given where a barrier is too low for the theory, or from a molecule that the method binds by under 3kT. They haven't been checked against measurements, and aren't rates of growth or etching.", "tables": [{"of": "From the adsorbed complex over the saddle. The molecule can desorb instead, so this doesn't rank gases by how readily they react.", "rates": [{"celsius": 1100, "log10_per_second": {"r²SCAN+rVV10": null, "HSE06-D3(BJ)": 11.5, "rev-vdW-DF2": null, "RPBE": null}}, {"celsius": 1350, "log10_per_second": {"r²SCAN+rVV10": null, "HSE06-D3(BJ)": 11.8, "rev-vdW-DF2": null, "RPBE": null}}]}, {"of": "Backwards from the path's end over the saddle.", "rates": [{"celsius": 1100, "log10_per_second": {"r²SCAN+rVV10": 3.3, "HSE06-D3(BJ)": 3.1, "rev-vdW-DF2": 3.9, "RPBE": 3.7}, "spread_in_decades": 0.8}, {"celsius": 1350, "log10_per_second": {"r²SCAN+rVV10": 4.9, "HSE06-D3(BJ)": 4.7, "rev-vdW-DF2": 5.5, "RPBE": 5.2}, "spread_in_decades": 0.8}, {"celsius": 1600, "log10_per_second": {"r²SCAN+rVV10": 6.1, "HSE06-D3(BJ)": 5.9, "rev-vdW-DF2": 6.6, "RPBE": 6.4}, "spread_in_decades": 0.7}]}]}, "states": {"about": "All of these are r²SCAN+rVV10's, unless a key names another method. An atom's number is its place in the cell, and a bonded neighbour is any atom within about 1.3 times the sum of the covalent radii, which at a saddle can be a mere contact. Energies count from the surface before the step, with any arriving gas far away. An imaginary wavenumber is from DFT's curvature along a direction that the optimiser's model gave, so its size is a lower limit. Stiff vibrations are the harmonic ones above 1300 cm⁻¹, of the atoms around the reacting bonds alone. Atoms' moments are Hirshfeld's. A slab's gap and edges are those of the whole thin slab at its k-points, surface states and underside included, so they aren't the material's own. Those points omit Γ, so they can overstate even the slab's gap, and serve only to compare states. Where a molecule has no bound empty level, its LUMO is a state of its box. The dipole is the whole cell's, and is positive where its positive end is on top.", "in_order": [{"state": "the surface before the step", "is": "a minimum", "bonded_neighbours_Å": {"Si19": "C2 1.87, C47 1.87, C3 1.87", "C42": "Si75 1.83, Si74 1.84, Si70 1.84"}, "bader_charges_e": {"Si19": 2.2, "C42": -2.34}, "moments_muB": {"cell": 0.0, "C42": -0.54, "Si19": 0.52}, "gap_eV": {"r²SCAN+rVV10": 0.94, "HSE06-D3(BJ)": 1.42}, "band_edges_from_the_vacuum_eV": {"r²SCAN+rVV10": {"highest_filled": -3.8, "lowest_empty": -2.86}, "HSE06-D3(BJ)": {"highest_filled": -4.03, "lowest_empty": -2.61}}, "dipole_e_Å": 2.48}, {"state": "the arriving gas", "is": "a molecule of C₃H₈", "lengths_Å": {"C231–H240": 1.09}, "stiff_vibrations_per_cm": [1319, 1359, 1495, 3012, 3046], "bonded_neighbours_Å": {"C231": "H240 1.09, H241 1.09, C236 1.52, C232 1.52", "H240": "C231 1.09"}, "bader_charges_e": {"C231": 0.09, "H240": -0.03}, "homo_lumo_gap_eV": {"r²SCAN+rVV10": 7.92, "HSE06-D3(BJ)": 8.3}}, {"state": "the adsorbed complex", "is": "a minimum off the path, the lowest that was found with the gas whole, which may lie at another site", "energy_eV": -0.33, "lengths_Å": {"C231–H240": 1.1, "H240–C42": 2.73, "H240–Si70": 3.15}, "stiff_vibrations_per_cm": [1314, 1359, 1483, 2998, 3033], "bonded_neighbours_Å": {"C42": "Si75 1.83, Si74 1.84, Si70 1.85", "Si70": "C42 1.85, C39 1.87, C38 1.87, C102 1.90", "C231": "H241 1.09, H240 1.10, C236 1.52, C232 1.52", "H240": "C231 1.10"}, "bader_charges_e": {"C42": -2.33, "Si70": 2.92, "C231": 0.07, "H240": -0.01, "sum over the atoms from the gas": -0.03}, "moments_muB": {"cell": 0.0, "C42": -0.55, "Si19": 0.51}, "gap_eV": {"r²SCAN+rVV10": 0.91, "HSE06-D3(BJ)": 1.42}, "dipole_e_Å": 2.47}, {"state": "the path's start", "is": "a minimum", "energy_eV": -0.29, "lengths_Å": {"C231–Si19": 3.13, "H240–C42": 3.42, "C231–H240": 1.12}}, {"state": "the saddle", "is": "a saddle", "energy_eV": 0.36, "lengths_Å": {"C231–Si19": 2.46, "H240–C42": 1.74, "C231–H240": 1.34}, "angles_deg": {"H240–C231–Si19": 68, "C231–H240–C42": 162}, "imaginary_wavenumber_per_cm": 1141, "stiff_vibrations_per_cm": [1346, 1439, 3017], "bonded_neighbours_Å": {"Si19": "C47 1.83, C2 1.84, C3 1.86", "C42": "Si75 1.81, Si74 1.84, Si70 1.85", "C231": "H241 1.09, H240 1.34, C236 1.53, C232 1.55", "H240": "C231 1.34"}, "bader_charges_e": {"Si19": 2.68, "C42": -2.66, "C231": -0.31, "H240": 0.21, "sum over the atoms from the gas": -0.08}, "gap_eV": {"r²SCAN+rVV10": 2.32, "HSE06-D3(BJ)": 2.9}, "dipole_e_Å": 2.77}, {"state": "the path's end", "is": "a minimum", "energy_eV": -2.57, "lengths_Å": {"C231–Si19": 1.98, "H240–C42": 1.09, "C231–H240": 2.97}, "stiff_vibrations_per_cm": [2949, 3118], "bonded_neighbours_Å": {"Si19": "C3 1.88, C2 1.88, C47 1.94, C231 1.98", "C42": "H240 1.09, Si74 1.86, Si75 1.86, Si70 1.86", "C231": "H241 1.10, C232 1.53, C236 1.54, Si19 1.98", "H240": "C42 1.09"}, "bader_charges_e": {"Si19": 2.81, "C42": -2.22, "C231": -0.61, "H240": 0.02, "sum over the atoms from the gas": -0.64}, "gap_eV": {"r²SCAN+rVV10": 3.28, "HSE06-D3(BJ)": 3.89}, "dipole_e_Å": 2.54}]}, "structures": {"about": "Positions in Å of the reacting groups and the atoms that hold them, with the vacuum along +z. The slab is periodic in its plane, so two bonded atoms may be printed a cell apart. The minima and saddles are r²SCAN+rVV10's.", "the path's start": "C2 4.60 9.70 13.13; C3 7.68 9.69 13.12; Si19 6.13 9.06 12.39; C42 4.62 6.23 10.63; C47 6.15 8.89 10.61; Si70 4.61 4.51 10.04; Si74 3.13 7.06 10.03; Si75 6.10 7.05 10.02; C231 6.05 6.62 14.35; C232 5.85 5.17 13.95; H233 5.18 5.12 13.09; H234 6.80 4.71 13.67; H235 5.43 4.60 14.78; C236 7.10 6.83 15.43; H237 8.07 6.45 15.11; H238 7.22 7.88 15.68; H239 6.81 6.30 16.34; H240 6.36 7.17 13.43; H241 5.09 7.06 14.64", "the saddle": "C2 4.58 9.72 13.12; C3 7.64 9.62 13.13; Si19 6.08 8.88 12.45; C42 4.65 6.25 10.65; C47 6.14 8.86 10.62; Si70 4.62 4.50 10.05; Si74 3.13 7.08 10.03; Si75 6.12 7.06 9.99; C231 5.58 6.72 13.51; C232 4.61 5.52 13.69; H233 3.62 5.72 13.27; H234 5.01 4.65 13.18; H235 4.52 5.30 14.76; C236 6.94 6.24 14.04; H237 7.34 5.43 13.43; H238 7.69 7.03 14.10; H239 6.80 5.84 15.05; H240 5.28 6.71 12.20; H241 5.19 7.49 14.17", "the path's end": "C2 4.60 9.74 13.13; C3 7.71 9.74 13.13; Si19 6.16 8.80 12.64; C42 4.60 6.22 10.55; C47 6.15 8.84 10.70; Si70 4.61 4.44 9.99; Si74 3.07 7.11 9.99; Si75 6.15 7.10 10.00; C231 6.12 7.30 13.94; C232 5.37 5.98 13.78; H233 4.33 6.10 13.48; H234 5.86 5.33 13.05; H235 5.37 5.45 14.73; C236 7.43 6.94 14.65; H237 8.02 6.23 14.07; H238 8.07 7.78 14.88; H239 7.19 6.44 15.60; H240 4.59 6.22 11.64; H241 5.55 7.88 14.68"}, "run_times": ["relaxations with the learned potential PET-MAD and D3(BJ) (230 atoms): 41 s on 8 vCPUs (Intel Xeon).", "r²SCAN+rVV10 relaxation in our DFT code, with the learned potential PET-MAD choosing the steps, 8 runs (230 to 241 atoms): 83 to 670 s each on 16 vCPUs (AMD EPYC).", "r²SCAN+rVV10 single point in our DFT code, with a search for lower electronic states, 11 runs (230 to 241 atoms): 167 to 534 s each on 16 vCPUs (AMD EPYC, Intel Xeon).", "search for the step's paths with the learned potential PET-MAD and D3(BJ) (241 atoms): 1,471 s on 16 vCPUs (AMD EPYC).", "r²SCAN+rVV10 relaxation of a molecule in our DFT code, with the learned potential PET-MAD choosing the steps (11 atoms): 15 s on 8 vCPUs (AMD EPYC).", "r²SCAN+rVV10 single point of a molecule in our DFT code, with a search for lower electronic states (11 atoms): 20 s on 8 vCPUs (AMD EPYC).", "r²SCAN+rVV10 search for saddles and their ends in our DFT code, with the learned potential PET-MAD choosing the steps (241 atoms): 4,214 s on 16 vCPUs (AMD EPYC).", "search for the lowest product with the learned potential PET-MAD and D3(BJ) (241 atoms): 861 s on 16 vCPUs (AMD EPYC).", "rev-vdW-DF2 single point in our DFT code, with a search for lower electronic states, 2 runs (230 to 241 atoms): 211 to 213 s each on 16 vCPUs (AMD EPYC, AMD EPYC 9755).", "RPBE single point in our DFT code, with a search for lower electronic states, 2 runs (230 to 241 atoms): 160 to 167 s each on 16 vCPUs (AMD EPYC, AMD EPYC 9755).", "HSE06-D3(BJ) single point in our DFT code, with a search for lower electronic states (241 atoms): 29 s on one H100.", "ωB97M-V single point in our DFT code, with a search for lower electronic states (241 atoms): 92 s on one H100.", "rev-vdW-DF2 single point of a molecule in our DFT code, with a search for lower electronic states (11 atoms): 13 s on 8 vCPUs (AMD EPYC).", "RPBE single point of a molecule in our DFT code, with a search for lower electronic states (11 atoms): 7 s on 8 vCPUs (AMD EPYC).", "HSE06-D3(BJ) single point of a molecule in our DFT code, with a search for lower electronic states (11 atoms): 15 s on 8 vCPUs (AMD EPYC).", "HSE06-D3(BJ) single point in our DFT code, with a search for lower electronic states (230 atoms): 27 s on one H200.", "rev-vdW-DF2 single points on 3 structures in our DFT code, with a search for lower electronic states (241 atoms): 577 s on 16 vCPUs (AMD EPYC).", "RPBE single points on 3 structures in our DFT code, with a search for lower electronic states (241 atoms): 276 s on 16 vCPUs (AMD EPYC).", "HSE06-D3(BJ) single points on 3 structures in our DFT code, with a search for lower electronic states (241 atoms): 85 s on one H200.", "r²SCAN+rVV10 force constants by finite differences in our DFT code, 4 runs (230 to 241 atoms): 1,578 to 4,730 s each on 16 vCPUs (AMD EPYC).", "r²SCAN+rVV10 force constants by finite differences in our DFT code (11 atoms): 82 s on 8 vCPUs (AMD EPYC)."]}